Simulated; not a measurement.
{"material": "amorphous SiO₂/largely crystalline HfO₂ with an oxide layer of 50% Lu and 50% Sr", "family": "dipole layers between amorphous silica and largely crystalline hafnia", "design": {"dopant": "Sr", "codopant": "Lu", "share": 50}, "added_cations_1e14_per_cm2": {"Lu": 3.63, "Sr": 3.63}, "method": "Learned potentials made this structure. NEP89 quenched the two films, and PET-MAD relaxed them, and then, with every mass set to 25 u, melted the middle of the stack at 5000 K, held it at 3200 K for 4.5 ps, cooled it to 1400 K in 9 ps and then to 100 K, and relaxed it. r²SCAN at 500 eV (PAW, Γ point, dipole correction) then relaxed it for up to 12 steps, towards 0.12 eV/Å. Atoms tagged 0 stayed where the potentials put them, and those tagged 2 moved as one body. The undoped stacks' and crystalline oxides' values were calculated beforehand in the DFT code, with the same PAW files. A threshold shift is the vacuum step of a blank, which is the same stack with a layer of HfO₂, less this stack's.", "check_against_measurements": "This method missed its check: for six elements, differences between mean shifts were 0.32 V off, where 0.25 was allowed and predicting no change gives 0.44. That supports a large change's direction, and not its size. The other quantities are unchecked. No measured shift was compared for Lu. Measured with Sr alone, in other stacks: the most negative of five caps of unknown dose (Kirsch et al., Applied Physics Letters, 2008), whose shifts were 0.25 to 0.6 V in size (Sivasubramani et al., VLSI Symposium 2007).", "limits": "There is no silicon channel, gate metal or fixed charge, and the layer was put at the interface by hand. The potentials have no explicit long-range electrostatics. PET-MAD's energies favour large dipoles more than r²SCAN's do, so it probably exaggerates differences between layers. The slab's free faces can set its gap. The melt's height is fixed by an assumed volume for each oxide, which the added thickness mostly repeats.", "note": "This is one small glass. Its step scatters from glass to glass by 0.6 to 1.2 V, depending on the layer, so only the mean of many is a prediction. A state's shares are as the DFT code divides it among the atoms, and another division would give other shares.", "zero_of_the_shifts": "The blank only adds HfO₂ to HfO₂, which should shift nothing, yet its vacuum step lies 0.26 ± 0.05 V from that of the stack with no layer, for an unknown cause. So the zero of these shifts is unsure by about that much, and those from the blank were mostly more negative than the measured ones.", "threshold_shift_of_all_cells_V": {"mean": -0.801, "standard_error": 0.08, "cells": 128, "mean_from_the_stack_with_no_layer": -0.537}, "r2SCAN": {"vacuum_step_hafnia_less_silica_eV": -1.139, "slab_gap_eV": 4.022, "highest_filled_state_shares": {"O": 0.93, "Si": 0.01, "Hf": 0.02, "Sr": 0.02, "Lu": 0.03}, "lowest_empty_state_shares": {"O": 0.41, "Si": 0.0, "Hf": 0.58, "Sr": 0.0, "Lu": 0.0}, "threshold_shift_V": -0.652, "largest_force_left_eV_per_angstrom": 0.874, "dopants": {"Lu": {"effective_coordination_number": 5.3, "oxygen_bond_angstrom": 2.202, "share_of_its_oxygens_on_Si": 0.57, "share_of_its_oxygens_on_Hf": 0.57}, "Sr": {"effective_coordination_number": 5.12, "oxygen_bond_angstrom": 2.524, "share_of_its_oxygens_on_Si": 0.72, "share_of_its_oxygens_on_Hf": 0.39}}, "Si_O_Si_bridges": 38, "oxygens_on_one_Si": 20, "O_O_bonds": 0}, "structure_from_the_learned_potentials": {"cell_angstrom": [10.5, 10.5, 29.0], "elements": "O O Si O Si O Si O O O O Si O Si O O Si O O O O O O Si O O O O Si O O O Si Si Si O O Si O O Si O Si O O Si Si O O Si O Si Si O Si Si O O O O O O O O O O O Si O O Si Si Hf O O Hf O Hf Hf O O O O O O Hf O Hf O O O O O Hf Hf O Hf Hf O O Hf Hf O O Hf Hf Hf O O Hf O Hf O O O O O O Hf Hf O O O Hf O Hf O O O O O O O O O O O O Hf O O O Hf Hf Sr Sr Lu O O Lu O O O Sr Lu Sr O O O O Lu O", "tags": "111000110001001010101111110011110111101001001100010100001011100110110101222222112212222211212222122111211211212111222212121211211121111121121121111111111111111111", "positions_angstrom": [[7.441, 2.519, 10.349], [1.237, 7.638, 9.856], [2.333, 6.92, 10.86], [10.055, 2.446, 9.06], [4.059, 4.326, 6.11], [10.076, 6.903, 7.902], [4.497, 9.032, 10.776], [8.291, 0.812, 12.805], [9.13, 8.247, 6.023], [6.52, 6.773, 7.865], [8.006, 0.011, 5.955], [5.864, 2.682, 10.858], [5.602, 4.932, 6.044], [1.937, 6.441, 5.802], [8.856, 8.922, 11.975], [5.473, 0.71, 6.693], [7.94, 7.553, 11.78], [7.048, 4.171, 8.097], [10.321, 7.29, 17.511], [9.766, 10.467, 7.808], [9.204, 0.388, 10.29], [5.487, 8.185, 9.86], [4.934, 1.775, 9.874], [3.524, 1.029, 9.549], [3.134, 5.982, 9.827], [7.856, 7.51, 10.089], [3.003, 5.303, 5.264], [2.064, 6.485, 7.428], [9.302, 0.011, 11.869], [8.933, 4.647, 9.903], [3.441, 3.671, 16.741], [6.552, 7.701, 12.568], [3.913, 1.186, 6.537], [9.679, 8.254, 16.261], [7.424, 4.024, 9.67], [4.894, 9.882, 12.097], [3.467, 7.933, 11.443], [9.46, 9.825, 6.318], [6.006, 4.334, 10.494], [7.665, 1.368, 8.15], [1.809, 9.397, 6.06], [9.048, 6.556, 12.477], [6.841, 5.403, 7.042], [6.835, 9.361, 8.069], [4.193, 7.708, 15.864], [10.349, 3.87, 9.688], [6.793, 7.977, 8.924], [0.389, 10.054, 5.534], [3.007, 0.001, 5.827], [2.599, 2.28, 16.408], [3.948, 2.685, 5.818], [2.666, 4.72, 8.935], [1.074, 7.456, 8.263], [0.328, 6.162, 5.497], [9.141, 1.09, 8.824], [9.542, 6.713, 6.375], [5.505, 2.336, 12.368], [3.537, 4.511, 7.591], [1.005, 4.629, 8.832], [3.333, 1.352, 15.335], [1.463, 6.408, 12.102], [3.166, 1.264, 7.982], [1.465, 8.93, 7.622], [0.556, 3.507, 11.13], [3.68, 9.94, 9.718], [2.218, 7.992, 5.298], [0.327, 10.263, 12.441], [6.483, 1.868, 16.566], [8.254, 5.712, 6.262], [2.348, 1.335, 10.697], [6.946, 0.243, 7.199], [2.1, 2.884, 11.22], [9.814, 8.832, 23.298], [2.81, 2.334, 21.73], [8.059, 4.738, 23.725], [8.062, 0.924, 22.21], [9.808, 2.337, 21.727], [4.561, 0.924, 22.213], [4.777, 7.901, 13.792], [6.112, 3.101, 17.585], [2.81, 7.582, 21.713], [1.062, 9.976, 23.73], [1.02, 6.531, 19.845], [8.065, 9.981, 23.731], [9.812, 5.055, 21.91], [6.312, 8.833, 23.302], [6.31, 10.309, 21.921], [1.063, 6.17, 22.193], [7.59, 8.679, 18.623], [2.63, 8.323, 13.897], [4.558, 9.98, 23.736], [8.114, 3.446, 19.797], [9.817, 7.583, 21.71], [2.812, 3.588, 23.311], [6.311, 3.591, 23.306], [8.059, 2.295, 23.682], [2.919, 2.333, 19.681], [9.81, 3.589, 23.309], [9.813, 10.309, 21.915], [2.512, 1.419, 17.836], [2.21, 7.613, 15.749], [0.963, 5.53, 17.94], [4.563, 2.293, 23.686], [2.434, 3.014, 12.762], [8.263, 0.005, 18.175], [1.062, 0.923, 22.209], [10.056, 2.942, 19.639], [1.118, 1.332, 20.094], [1.061, 7.534, 23.669], [9.666, 2.951, 16.409], [1.062, 4.732, 23.727], [2.984, 7.667, 19.581], [4.5, 3.702, 19.575], [7.656, 0.914, 19.865], [6.312, 5.056, 21.905], [8.064, 7.54, 23.664], [6.307, 2.335, 21.726], [2.813, 5.053, 21.913], [0.95, 10.411, 18.273], [8.062, 6.173, 22.191], [1.408, 5.739, 15.969], [4.563, 4.737, 23.727], [7.995, 6.461, 20.1], [2.811, 8.831, 23.301], [8.997, 4.128, 15.047], [6.384, 2.499, 19.647], [1.057, 2.29, 23.683], [2.92, 6.294, 18.008], [4.575, 1.226, 20.093], [5.427, 9.598, 14.728], [6.314, 7.586, 21.712], [8.216, 7.882, 15.85], [1.851, 9.238, 19.524], [1.072, 2.625, 15.899], [9.808, 9.815, 19.309], [8.113, 1.623, 16.572], [4.565, 7.539, 23.664], [9.993, 1.617, 18.165], [6.302, 7.336, 19.372], [2.811, 10.307, 21.917], [2.194, 9.293, 16.872], [9.835, 4.282, 17.88], [4.562, 6.172, 22.192], [4.47, 4.938, 18.067], [0.162, 4.675, 13.406], [4.378, 3.709, 14.108], [4.459, 9.646, 16.772], [5.115, 5.988, 14.159], [6.029, 2.078, 15.053], [6.317, 0.604, 13.453], [4.57, 6.307, 20.068], [4.628, 8.561, 18.733], [2.986, 3.562, 10.038], [2.576, 0.338, 13.242], [9.607, 7.762, 19.578], [7.232, 5.871, 15.441], [9.861, 9.8, 16.813], [1.456, 3.848, 19.231], [6.124, 0.485, 17.384], [0.215, 8.07, 14.987], [0.214, 8.083, 12.881], [6.082, 6.023, 17.82]]}, "structure_after_r2SCAN": {"cell_angstrom": [10.5, 10.5, 29.0], "elements": "O O Si O Si O Si O O O O Si O Si O O Si O O O O O O Si O O O O Si O O O Si Si Si O O Si O O Si O Si O O Si Si O O Si O Si Si O Si Si O O O O O O O O O O O Si O O Si Si Hf O O Hf O Hf Hf O O O O O O Hf O Hf O O O O O Hf Hf O Hf Hf O O Hf Hf O O Hf Hf Hf O O Hf O Hf O O O O O O Hf Hf O O O Hf O Hf O O O O O O O O O O O O Hf O O O Hf Hf Sr Sr Lu O O Lu O O O Sr Lu Sr O O O O Lu O", "tags": "111000110001001010101111110011110111101001001100010100001011100110110101222222112212222211212222122111211211212111222212121211211121111121121121111111111111111111", "positions_angstrom": [[7.58, 2.569, 10.29], [1.166, 7.59, 9.856], [2.437, 7.1, 10.778], [10.055, 2.446, 9.06], [4.059, 4.326, 6.11], [10.076, 6.903, 7.902], [4.665, 9.108, 10.742], [8.581, 0.84, 12.804], [9.13, 8.247, 6.023], [6.52, 6.773, 7.865], [8.006, 0.011, 5.955], [6.006, 2.772, 10.773], [5.602, 4.932, 6.044], [1.937, 6.441, 5.802], [8.799, 8.917, 11.981], [5.473, 0.71, 6.693], [8.063, 7.472, 11.605], [7.048, 4.171, 8.097], [10.707, 6.967, 17.047], [9.766, 10.467, 7.808], [9.225, 0.327, 10.254], [5.533, 8.053, 9.928], [5.063, 2.074, 9.656], [3.768, 1.131, 9.475], [3.235, 6.133, 9.762], [7.976, 7.562, 9.952], [3.003, 5.303, 5.264], [2.064, 6.485, 7.428], [9.431, -0.057, 11.812], [9.077, 4.684, 9.843], [3.85, 3.29, 16.459], [6.691, 7.44, 12.419], [3.913, 1.186, 6.537], [10.305, 8.046, 15.789], [7.569, 4.088, 9.642], [5.182, 9.901, 12.03], [3.287, 8.392, 11.188], [9.46, 9.825, 6.318], [6.213, 4.438, 10.544], [7.665, 1.368, 8.15], [1.809, 9.397, 6.06], [9.229, 6.474, 12.122], [6.841, 5.403, 7.042], [6.835, 9.361, 8.069], [4.847, 7.712, 16.133], [10.461, 3.836, 9.702], [6.793, 7.977, 8.924], [0.389, 10.054, 5.534], [3.007, 0.001, 5.827], [3.079, 1.885, 16.089], [3.948, 2.685, 5.818], [2.75, 4.8, 8.966], [1.074, 7.456, 8.263], [0.328, 6.162, 5.497], [9.141, 1.09, 8.824], [9.542, 6.713, 6.375], [5.629, 2.286, 12.222], [3.537, 4.511, 7.591], [1.108, 4.621, 8.863], [3.833, 0.826, 15.145], [1.736, 6.504, 12.08], [3.166, 1.264, 7.982], [1.465, 8.93, 7.622], [0.714, 3.404, 11.108], [4.227, 10.115, 9.562], [2.218, 7.992, 5.298], [0.458, 10.079, 12.276], [6.86, 2.021, 16.241], [8.254, 5.712, 6.262], [2.635, 1.346, 10.679], [6.946, 0.243, 7.199], [2.295, 2.872, 11.21], [10.182, 8.633, 22.841], [3.179, 2.136, 21.272], [8.428, 4.54, 23.267], [8.431, 0.725, 21.752], [10.177, 2.138, 21.269], [4.93, 0.725, 21.755], [5.667, 7.697, 14.187], [6.675, 3.379, 17.111], [3.179, 7.383, 21.256], [1.43, 9.777, 23.273], [1.418, 6.136, 19.399], [8.434, 9.782, 23.273], [10.181, 4.856, 21.453], [6.681, 8.634, 22.845], [6.679, 10.11, 21.463], [1.432, 5.971, 21.735], [7.357, 8.761, 17.747], [3.715, 7.955, 13.87], [4.927, 9.781, 23.278], [8.468, 3.274, 19.318], [10.186, 7.384, 21.253], [3.181, 3.389, 22.854], [6.68, 3.392, 22.849], [8.428, 2.096, 23.224], [3.303, 2.166, 19.24], [10.179, 3.39, 22.851], [10.182, 10.11, 21.457], [2.926, 1.036, 17.52], [2.916, 7.34, 15.62], [1.381, 5.19, 17.494], [4.932, 2.094, 23.229], [2.662, 3.047, 12.739], [8.524, -0.165, 17.702], [1.43, 0.724, 21.751], [10.353, 2.688, 19.18], [1.5, 1.045, 19.654], [1.43, 7.335, 23.211], [10.152, 2.499, 15.925], [1.431, 4.534, 23.269], [3.278, 7.558, 19.107], [4.908, 3.503, 19.118], [8.09, 0.746, 19.474], [6.68, 4.857, 21.447], [8.433, 7.341, 23.206], [6.676, 2.136, 21.268], [3.182, 4.854, 21.455], [1.247, 10.128, 18.042], [8.431, 5.974, 21.733], [1.952, 5.479, 15.547], [4.932, 4.538, 23.269], [8.383, 6.519, 19.61], [3.18, 8.632, 22.843], [9.524, 3.756, 14.663], [6.722, 2.274, 19.183], [1.426, 2.091, 23.226], [3.307, 6.101, 17.548], [4.931, 1.04, 19.678], [6.214, 9.56, 14.849], [6.682, 7.387, 21.254], [9.038, 7.53, 14.952], [1.71, 8.773, 19.398], [1.581, 2.198, 15.508], [9.904, 9.501, 18.838], [8.404, 1.434, 16.147], [4.934, 7.34, 23.206], [10.35, 1.324, 17.743], [6.614, 7.36, 19.028], [3.18, 10.108, 21.46], [2.654, 8.872, 16.979], [10.239, 3.945, 17.332], [4.931, 5.973, 21.734], [4.981, 4.841, 17.683], [0.779, 4.609, 13.376], [4.737, 3.796, 13.946], [4.954, 9.707, 16.779], [5.88, 5.755, 14.705], [6.29, 2.137, 14.78], [6.576, 0.568, 13.326], [4.88, 6.148, 19.582], [4.873, 8.662, 18.784], [3.124, 3.703, 10.102], [2.84, -0.061, 13.07], [10.215, 7.498, 19.177], [8.016, 5.418, 15.758], [10.275, 9.567, 16.407], [1.783, 3.561, 18.792], [6.371, 0.902, 17.36], [1.079, 8.044, 14.724], [0.186, 7.924, 12.698], [6.549, 5.976, 17.613]]}, "run_times": ["melt and quench of 2 cells with the learned potential PET-MAD, 64 runs (162 atoms): 1,963 to 6,374 s each on 4 vCPUs (AMD EPYC, Intel Xeon).", "r²SCAN relaxation, 128 runs (162 atoms): 132 to 959 s each on 16 vCPUs (AMD EPYC, Intel Xeon).", "HSE06 single point, 4 runs (162 atoms): 443 to 1,154 s each on 16 vCPUs (AMD EPYC, Intel Xeon)."]}